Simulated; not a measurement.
{"formula": "InN", "space_group": "P6_3mc", "property": "point defect", "of": {"defect": "V on In's site"}, "method": {"name": "r²SCAN supercell at one k-point, searched from several starting structures in PBEsol, relaxed in VASP, given its energies by single points in our DFT code, corrected for its size, and set against HSE06's band edges, with VASP's changes of energy in a larger supercell of 140 atoms", "program": "VASP 6.6.1 for the supercells' structures, with our DFT code for their energies, our DFT code for the band edges and the permittivity, and pydefect 0.10.1 for the correction", "known_error": "Twenty-nine levels of Ti to Cu, nearly all in tetrahedral semiconductors, were 0.2 eV from measured ones on average, but both in gaps of over 3.5 eV were 0.8 too high; formation energies were 0.5 eV off for Schottky and Frenkel pairs, nearly all in halides, and a like calculation of neutral oxygen vacancies was 0.8 eV off; those tests had no larger supercell and no host whose gap r²SCAN closes. All those tests but the oxygen vacancies' had VASP's energies for the supercells, and not our DFT code's. The cells weren't relaxed again in our DFT code, which would usually change the energies only slightly."}, "caution": "Some of these results are doubtful; see the notes after them.", "values": {"host_band_gap_eV": 0.67, "stable_charges": [2, 1, 0], "further_charges_may_be_stable": true, "transition_levels": [{"charges": "+2/+1", "above_valence_band_eV": 0.66, "below_conduction_band_eV": 0.02, "kind": "shallow donor"}, {"charges": "+1/0", "above_valence_band_eV": 0.67, "below_conduction_band_eV": 0.0, "kind": "shallow donor"}], "formation_energy_with_fermi_level_at_valence_band_top_eV": {"+2": -2.04, "+1": -1.38, "0": -0.71}, "formation_energy_with_fermi_level_in_mid_gap_eV": -1.36, "growth_for_these_energies": {"chemical_potentials_from_elements_at_0_K_eV": {"V": -2.51, "In": 0.0}, "in_equilibrium_with": ["elemental In", "solid VN from the Materials Project"]}}, "structure": {"cell": {"a": 3.548, "c": 5.722}, "sites": [["In", "2b", "1/3", "2/3", 0], ["N", "2b", "1/3", "2/3", 0.3794]], "relaxed_in": "r²SCAN", "starting_structure": "a measured one from the Crystallography Open Database"}, "ground_state": {"method": "r²SCAN", "program": "our DFT code", "energy_above_hull_meV_per_atom": 0, "magnetic_order": "none"}, "notes_on_the_results": {"notes": ["Its formation energy is below zero at every Fermi level, so either the crystal takes up this defect in bulk, or a competing phase that would limit it isn't listed.", "Charges from +2 to 0 were calculated, in a supercell of 72 atoms whose images lie 10.6 Å apart. There, at one mean-value k-point, away from Γ, VASP relaxed twelve defect structures with PBEsol, and then, with r²SCAN, the best at each charge that the defect held. A relaxation stops, often at its first step in the second functional, once it is predicted to gain under 4 meV more in the first or 8 meV in the second, and that gain is counted. One that runs out of steps may have up to 50 meV left. The size correction (after Kumagai and Oba) uses a static permittivity of 13.3 to 15.8 by axis, from our DFT code's perturbation theory with r²SCAN. That functional gives this crystal a direct gap of only 0.07 eV, so the permittivity is a rough one, from a coarse k-mesh that avoids the points of high symmetry.", "Aligned by the mean electrostatic potential, HSE06's valence-band top lies 0.47 eV below r²SCAN's, and its conduction-band bottom 0.12 eV above r²SCAN's, whose gap is 0.08 eV with the supercell's settings. Unless it is said below, a deep level stays put while those edges move, so its depth changes by that edge's shift.", "The formation energies and levels are from single points in our DFT code with r²SCAN, at the same k-point, on the structures that VASP relaxed: the perfect cell's and the defect's at a charge of +2. The elements' energies are our DFT code's too, as the chemical potentials are. The structures, the spins, the orbitals that decide which states count, the band masses and the changes in the larger supercell are VASP's. So are r²SCAN's own gap and band edges above.", "With r²SCAN, VASP also relaxed the states that are stable or nearly so in a larger supercell, of 140 atoms whose images lie 13.6 Å apart, and corrected them likewise. That changed their energies by −0.06 eV at +2. The results include those changes, while the structures and any other state's energy are the first cell's. Counting from the valence-band top, the first cell alone gave (+2/+1) shallow, about 0.017 eV from the conduction-band bottom by a hydrogen-like model; (+1/0) shallow, under 0.01 eV from the conduction-band bottom by a hydrogen-like model.", "The level (+2/+1) is shallow: no deeper state of its electron was found by a search that began in PBEsol, and a hydrogen-like model with a calculated band mass of 0.062 free-electron masses binds it by roughly 0.017 eV. The level (+1/0) is shallow: no deeper state of its electron was found by a search that began in PBEsol, and a hydrogen-like model with a calculated band mass of 0.062 free-electron masses binds it by under 0.01 eV.", "At a charge of +2, it has 4 N at 1.84 to 1.87 Å, where In had 4 N at 2.16 Å.", "By these energies the crystal can't form from N₂ at 1000 K and 1 bar (−1.03 eV for N), so the growth that needs the least of that gas is taken, whether or not it is the best.", "Where V has a partly filled d or f shell, its levels are less sure, since r²SCAN misplaces such a shell. No run was made at a negative charge, since the search stops where PBEsol shows no level of the defect's own for more electrons, so such a state isn't ruled out.", "With so narrow a gap in r²SCAN the bands are far from parabolic, so the band mass is rough, and so is a shallow level's depth. Only the nearest neighbours are listed, so longer bonds may be left out.", "The remaining notes are on the crystal's structure and ground state.", "In r²SCAN, a gap as narrow as this crystal's is often half the real one, or less."]}, "run_times": {"this_property": ["Our DFT code, r²SCAN single point, 4 runs: from 3 s (4 atoms, 196 k-points) to 36 s (72 atoms, 1 k-point, charged cell) on 4 vCPUs, summing to 80 s.", "Our DFT code, HSE06 single point with band energies, 2 runs (4 atoms, 320 k-points): 15 s (bands at 1 k-point) and 22 s (bands at 3 k-points) on 16 vCPUs (AMD EPYC).", "Our DFT code, r²SCAN single point with band energies (4 atoms, 320 k-points, bands at 4 k-points): 4 s on 4 vCPUs (AMD EPYC).", "Our DFT code, r²SCAN DFPT permittivity and Born charges with their ground state (4 atoms, 144 k-points): 38 s on 4 vCPUs (AMD EPYC).", "Our DFT code, r²SCAN DFPT Γ-point phonons with their ground state (4 atoms, 144 k-points): 2.7 min on 4 vCPUs (AMD EPYC).", "pydefect, finite-size charge corrections, 8 runs: 2 to 3 s each on 4 vCPUs, summing to 19 s.", "Its runs, timed or not, include those on the perfect crystal, and any on an element, but not those behind its hull of competing phases."]}}